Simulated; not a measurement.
{"formula": "BaAl4Sb2O12", "space_group": "I4/m", "property": "relaxed structure and formation energy", "method": {"name": "r²SCAN", "program": "dft", "known_error": "On oxides and halides in our tests, it missed measured formation enthalpies by 0.07 eV per atom and volumes by 1% on average. Its competing phases and elements may have used any of our builds. Put on one zero, their energies agreed within 0.13 meV per atom in nine of ten, but about one magnetic run in fifty ended in another state."}, "notes": ["A learned potential took the relaxation's first steps, and DFT finished it. No distortion of lower symmetry was looked for, except any that an order of spins or orbitals brings, so the crystal may be unstable against one.", "The values with spin–orbit coupling rest on a further run, with no atom moved. All the others leave it out.", "The hull is built from a list of measured and predicted phases of these elements, in the same method. Most of those were relaxed by a learned potential and then loosely by DFT, which in a few left the potential's cell as it was.", "A label such as O1 counts that element's sites, in the structure's order.", "The formation energy is relative to bcc Ba, fcc Al, rhombohedral Sb and O₂ molecules.", "Our list of phases has no other structure of this formula, so none was compared.", "The gap in r²SCAN is typically 20 to 30% too narrow, by our tests."], "structure": {"cell": {"a": 9.88, "c": 8.784}, "sites": [["Ba", "4e", 0, 0, 0.2153], ["Al", "16i", 0.1499, 0.3341, 0.1654], ["Sb", "8h", 0.1628, 0.6495, 0], ["O", "8h", 0.1495, 0.1997, 0], ["O", "8h", 0.1582, 0.4525, 0], ["O", "16i", 0.0382, 0.6688, 0.1743], ["O", "16i", 0.1564, 0.2024, 0.3315]], "relaxed_in": "r²SCAN", "before_relaxation": {"source": "a calculated one from the Materials Project", "space_group": "I4/m", "cell": {"a": 9.879, "c": 8.781}, "sites": [["Ba", "4e", 0, 0, 0.2147], ["Al", "16i", 0.1501, 0.334, 0.1654], ["Sb", "8h", 0.1622, 0.6496, 0], ["O", "8h", 0.1494, 0.1996, 0], ["O", "8h", 0.1577, 0.4524, 0], ["O", "16i", 0.0379, 0.669, 0.1747], ["O", "16i", 0.1567, 0.2029, 0.3317]]}}, "values": {"formation_energy_eV_per_atom": -2.745, "energy_above_hull_meV_per_atom": 0, "cohesive_energy_eV_per_atom": 5.67, "band_gap_eV": 4.38, "gap_is_direct": true, "least_direct_gap_eV": 4.38, "density_g_per_cm3": 5.27, "volume_Å3_per_atom": 11.28, "magnetic_order": "none", "formation_energy_with_spin_orbit_eV_per_atom": -2.74, "band_gap_with_spin_orbit_eV": 4.39, "least_direct_gap_with_spin_orbit_eV": 4.39, "dimensions_of_bonding": 3, "is_polar": false, "nearest_neighbours_Å": {"Al–O": 1.86, "Sb–O": 1.95, "Ba–O": 2.73}, "neighbours": {"Ba": "8 O (4 at 2.73 and 4 at 3.11 Å) [4 more O at 3.31 Å]", "Al": "6 O at 1.86 to 1.97 Å [AlO₆ octahedron, angles 80 to 99°]", "Sb": "6 O at 1.95 to 2.02 Å [SbO₆ octahedron, angles 81 to 102°]", "O1": "2 Al at 1.97 Å, 1 Sb at 2.02 Å and 2 Ba at 3.11 Å", "O2": "2 Al at 1.87 Å and 1 Sb at 1.95 Å", "O3": "2 Al at 1.86 and 1.90 Å and 1 Sb at 1.97 Å", "O4": "2 Al at 1.95 and 1.96 Å, 1 Sb at 1.99 Å and 1 Ba at 2.73 Å"}, "shortest_distances_of_other_pairs_Å": {"Al–Al": 2.91, "Al–Sb": 2.94, "Ba–Al": 3.64, "Ba–Ba": 3.78}, "lowest_mixture_of_other_formulas": [{"formula": "Al2O3", "space_group": "R-3c", "share_of_atoms": 0.526, "formation_energy_eV_per_atom": -3.308, "structure_is_from": "the Materials Project"}, {"formula": "BaSb2O6", "space_group": "P-31m", "share_of_atoms": 0.474, "formation_energy_eV_per_atom": -2.075, "structure_is_from": "the Materials Project"}], "energy_above_that_mixture_meV_per_atom": -20}, "notes_on_the_results": {"notes": ["Through its 8 O, Ba shares a face with 1 Ba, edges with 4 Al, and corners with 8 Al and 8 Sb. Through its 6 O, Al shares edges with 1 Ba, 2 Al and 2 Sb, and corners with 2 Ba, 2 Al (Al–O–Al 134°) and 2 Sb. Through its 6 O, Sb shares edges with 4 Al, and corners with 4 Ba and 4 Al.", "The relaxed crystal is itself among the listed phases, one from the Materials Project, and the Materials Project or the COD lists a sample in its space group.", "No moments survive from a start with parallel spins.", "The band gap is direct, at Γ."]}, "run_times": {"relaxation_and_ground_state": ["The learned potential PET-MAD, first guess at the structure, which DFT may not use (38 atoms): 20 s on 4 vCPUs (Intel Xeon).", "r²SCAN single point, 2 runs (38 atoms): 7 s (3×3×3 k-mesh, spin-polarised) and 10 s (96 k-points) on 16 vCPUs (AMD EPYC).", "r²SCAN single point (38 atoms, 3×3×3 k-mesh): 15 s on 4 vCPUs (AMD EPYC).", "r²SCAN relaxation (38 atoms, 3×3×3 k-mesh, 5 steps): 10 s on 16 vCPUs (AMD EPYC).", "r²SCAN single point with band energies (38 atoms, 3×3×3 k-mesh, bands at 46 k-points): 16 s on 16 vCPUs (AMD EPYC).", "r²SCAN single point with band energies (38 atoms, 3×3×3 k-mesh, bands at 3 k-points): 15 s on 4 vCPUs (AMD EPYC).", "r²SCAN+SOC single point with band energies (38 atoms, 3×3×3 k-mesh, bands at 7 k-points): 21 s on 16 vCPUs (AMD EPYC).", "Together these used 20 vCPU-minutes."]}}